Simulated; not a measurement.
{"formula": "Ag4ZnIn", "space_group": "P4/mmm", "property": "Bader charges", "method": {"name": "r²SCAN, with Bader's analysis of the density", "program": "our DFT code", "known_error": "In our tests on over 100 crystals, our DFT code's and VASP's mean charges of an element differed by 0.01 e in the median, and by about 0.3 e at most, in perchlorates, where our DFT code's match a calculation with all the electrons."}, "notes": ["A Bader charge is not an oxidation state: in a salt it's usually smaller, and in an alloy it also counts how the atoms share the space.", "Our own script averages the atoms' charges, and gives any maximum of the density on a bond between two like atoms of a non-metal or metalloid to those atoms.", "Electrons between the atoms, as in an electride, count as an atom's unless the density has a maximum there."], "caution": "The crystal's structure or ground state is in some doubt; see the notes after the results.", "structure": {"cell": {"a": 3.239, "c": 10.059}, "sites": [["Ag", "2g", 0, 0, 0.3149], ["Ag", "2h", 0.5, 0.5, 0.1451], ["Zn", "1a", 0, 0, 0], ["In", "1d", 0.5, 0.5, 0.5]], "relaxed_in": "r²SCAN", "starting_structure": "a calculated one from the Alexandria database"}, "values": {"mean_charges_e": {"Ag": -0.16, "Zn": 0.34, "In": 0.31}, "mean_basin_volumes_Å3": {"Ag": 18.2, "Zn": 13.2, "In": 19.6}}, "ground_state": {"method": "r²SCAN", "program": "our DFT code", "energy_above_hull_meV_per_atom": 39, "magnetic_order": "none"}, "notes_on_the_results": {"notes": ["The remaining notes are on the crystal's structure and ground state.", "The crystal's relaxation moved far from the starting structure.", "The crystal's relaxation began in space group Imma with 12 atoms in the primitive cell, and ended within 0.03 Å of the higher symmetry of space group P4/mmm.", "Another structure of this formula, one from Alexandria in space group P-1, lies 7 meV per atom below the crystal."]}, "run_times": {"this_property": ["Our DFT code, r²SCAN single point with Bader charges (12 atoms, 392 k-points): 71 s on 4 vCPUs (Intel Xeon)."]}}